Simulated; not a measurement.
{"formula": "SnSO4", "space_group": "Pnma", "property": "spin–orbit splittings at the band edges", "method": {"name": "r²SCAN with spin–orbit coupling", "program": "dft", "known_error": "In our tests on 11 semiconductors with no atom heavier than tellurium, r²SCAN's split-off energies were typically 5% under the measured ones (in Carrier and Wei, arXiv:cond-mat/0403409), while its gaps are usually too narrow, and its spin splittings have had only one test against measurement (Sakano et al., arXiv:1205.3005)."}, "notes": ["The bands, and so the gap, were made self-consistent with spin–orbit coupling, with no atom moved.", "The crystal has an inversion, which with time reversal keeps every level twofold, so no band's spins are split.", "Coordinates of k are in the reciprocal axes of the conventional cell.", "The remaining notes are on the crystal's structure and ground state.", "The gap in r²SCAN+rVV10 is typically 20 to 30% too narrow, by our tests."], "structure": {"cell": {"a": 8.75, "b": 5.339, "c": 7.093}, "sites": [["Sn", "4c", 0.2153, 0.25, 0.2167], ["S", "4c", 0.0775, 0.25, 0.6767], ["O", "4c", 0.2014, 0.25, 0.5317], ["O", "4c", 0.4244, 0.25, 0.9036], ["O", "8d", 0.1002, 0.0229, 0.7963]], "relaxed_in": "r²SCAN+rVV10", "starting_structure": "a calculated one from the Materials Project"}, "values": {"r²SCAN_gap_without_the_coupling_eV": 4.51, "r²SCAN_gap_with_the_coupling_eV": 4.47, "valence_top_at": "near k = (0, 0.29, 0)", "conduction_bottom_at": "zone-boundary point k = (0, 0.5, 0.5)", "valence_spin_splitting_meV": 0, "valence_spin_splitting_coefficient_α_eV_Å": 0, "conduction_spin_splitting_meV": 0, "conduction_spin_splitting_coefficient_α_eV_Å": 0}, "ground_state": {"method": "r²SCAN+rVV10", "program": "dft", "energy_above_hull_meV_per_atom": 54, "magnetic_order": "none"}, "notes_on_the_results": {"notes": ["Without the coupling, neither edge is a threefold level that lies clear of the other bands, so no split-off energy is given.", "The remaining notes are on the crystal's structure and ground state.", "The crystal's relaxation began in space group P2_1/c with 24 atoms in the primitive cell, and ended within 0.03 Å of the higher symmetry of space group Pnma."]}, "run_times": {"this_property": ["r²SCAN single point (24 atoms, 36 k-points): 13 s on 4 vCPUs (AMD EPYC).", "r²SCAN single point (24 atoms, 120 k-points): 11 s on 16 vCPUs (AMD EPYC).", "r²SCAN single point with band energies, 2 runs (24 atoms, 36 k-points): 8 s (bands at 32 k-points) and 13 s (bands at 75 k-points) on 16 vCPUs (AMD EPYC).", "r²SCAN+SOC single point with band energies (24 atoms, 36 k-points, with a search for the band edges over many further k-points): 20 s on 16 vCPUs (AMD EPYC).", "Together these used 15 vCPU-minutes."]}}